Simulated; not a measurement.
{"formula": "Bi2Se3", "space_group": "P-3m1", "property": "orbital make-up of the electronic states", "method": {"name": "r²SCAN+rVV10, with Löwdin's projections of the states", "program": "our DFT code", "known_error": "In our tests on 61 crystals, our DFT code and VASP agreed within 0.05 eV on a centre and 1 point on a share nine times in ten, but another choice of orbitals often changes a share by 10 to 60% of itself, and typically moves a centre by 0.1 eV, or by 0.3 for an early metal's d and 0.7 for a metal's p."}, "notes": ["Our DFT code projects the states on free atoms' orbitals, made orthogonal by Löwdin's method, and our own script averages over energy, so counts and shares are approximate.", "A shell's centre is the mean energy of the middle 80% of its filled states, over all its element's atoms, and its marks are the means around their 10% and 90% points. Its count includes its share of the bonds, so a formally empty shell has one too.", "Energies are from the valence-band top, and states are counted down to −17 eV. A shell may have gaps between its marks, so its centre is a mean and needn't be a level. Weight in a distant band can pull a mark far out, and the centre too.", "The shares of the highest filled and the lowest empty state are means over any states that are degenerate with them. Those within 0.3 eV can differ, since a flatter band nearby can outweigh that state.", "The rest of the states lies in shells that aren't named, such as most elements' outer s, or in no orbital, as between the atoms.", "These states are calculated without spin–orbit coupling, which would split Bi 6p and Se 4p, and could mix or swap the make-up of the band edges.", "The remaining notes are on the crystal's structure and ground state.", "The ground state's two gaps alone don't show whether spin–orbit coupling has inverted the bands.", "Without spin–orbit coupling, the gap in r²SCAN+rVV10 of a compound of Pb, Bi or Po can be far wider than the real one, as it is in PbTe and Bi₂Te₃.", "With spin–orbit coupling a gap in r²SCAN+rVV10 is usually too narrow, unless the bands are inverted, so it needn't be nearer the real one than the gap without."], "values": {"filled_shells": {"Bi 6s": {"electrons_per_atom": 2.0, "centre_eV": -10.42, "lower_mark_eV": -13.7, "upper_mark_eV": -3.8}, "Bi 6p": {"electrons_per_atom": 2.3, "centre_eV": null, "lower_mark_eV": null, "upper_mark_eV": -2.0}, "Se 4p": {"electrons_per_atom": 4.5, "centre_eV": -2.35, "lower_mark_eV": -5.0, "upper_mark_eV": -0.7}}, "shares_within_0.3_eV_of_the_valence_band_top_percent": {"Se 4p": 81, "Bi 6s": 11, "Bi 6p": 5, "the rest": 3}, "shares_within_0.3_eV_of_the_conduction_band_bottom_percent": {"Bi 6p": 65, "Se 4p": 14, "Bi 6s": 2, "the rest": 19}, "shares_of_the_highest_filled_state_percent": {"Se 4p": 83, "Bi 6s": 13, "the rest": 3}, "shares_of_the_lowest_empty_state_percent": {"Bi 6p": 75, "Se 4p": 1, "Bi 6s": 1, "the rest": 24}}, "structure": {"cell": {"a": 4.137, "c": 9.974}, "sites": [["Bi", "2d", "1/3", "2/3", 0.1941], ["Se", "1a", 0, 0, 0], ["Se", "2d", "1/3", "2/3", 0.65]], "relaxed_in": "r²SCAN+rVV10", "starting_structure": "a calculated one from the Alexandria database"}, "ground_state": {"method": "r²SCAN+rVV10", "program": "our DFT code", "energy_above_hull_meV_per_atom": 0, "magnetic_order": "none"}, "notes_on_the_results": {"notes": ["Part of Bi 6p lies far down, among the s bands, which pull its lower mark down to −11.0 eV, and can pull its centre too, which comes out at −3.98 eV, so neither is given as a value.", "The remaining notes are on the crystal's structure and ground state.", "The crystal's relaxation began in space group C2/m with 5 atoms in the primitive cell, and ended within 0.03 Å of the higher symmetry of space group P-3m1."]}, "run_times": {"this_property": ["Our DFT code, r²SCAN+rVV10 single point with density of states (5 atoms, 192 k-points, 1,536-point k-mesh for the density of states): 19 s on 16 vCPUs (AMD EPYC)."]}}